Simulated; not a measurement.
{"formula": "TbRu2Ge2", "space_group": "I4/mmm", "property": "Mössbauer parameters", "of": {"nucleus": "99Ru"}, "method": {"name": "r²SCAN", "program": "our DFT code", "known_error": "In our tests its isomer shifts missed 11 measured ones by 0.06 mm/s on average, of a range of 1.9."}, "notes": ["The parameters are for atoms at rest. Velocities are for the γ ray of 89.4 keV. The coupling is eQVzz, for the excited level's tabulated quadrupole moment Q of +231 mb (Stone, IAEA, INDC(NDS)-0833, 2021).", "The isomer shift is against Ru metal, from the density at the nucleus by a straight line that is fitted to the measured shifts of 11 sites. Four of those are complex ions, which we calculated in salts of our own choice. We haven't compared this nucleus's calculated couplings with measured ones. Any hyperfine field from the 4f moments of Tb is left out.", "The remaining notes are on the crystal's structure and ground state.", "Tb is calculated as trivalent, with its 4f electrons held in the core, so their moment and levels are left out. Its PAW file is pslibrary's, regenerated with an added f projector that was set by agreement with VASP."], "values": {"sites": {"Ru": {"isomer_shift_mm_per_s": -0.45, "quadrupole_coupling_mm_per_s": 0.35, "Vzz_1e21_V_per_m2": 4.54, "asymmetry": 0, "Vzz_axis": "along c"}}}, "structure": {"cell": {"a": 4.24, "c": 9.809}, "sites": [["Tb", "2a", 0, 0, 0], ["Ru", "4d", 0, 0.5, 0.25], ["Ge", "4e", 0, 0, 0.369]], "relaxed_in": "r²SCAN", "starting_structure": "a measured one from the Crystallography Open Database"}, "ground_state": {"method": "r²SCAN", "program": "our DFT code", "energy_above_hull_meV_per_atom": 0, "magnetic_order_without_4f_moments": "none"}, "notes_on_the_results": {"notes": ["By Löwdin's projections, Ru's d orbitals hold 7.53 electrons, and dxy + dx²−y² − (dxz + dyz)/2 − dz² is −0.17, with z along the axis of Vzz. These counts move charge from anions to cations, so they compare only between sites with like neighbours, and to about 0.03 electron. A positive imbalance makes Vzz more positive, but uneven p orbitals, which aren't counted, often outweigh it."]}, "run_times": {"this_property": ["Our DFT code, r²SCAN single point with electric field gradients, 2 runs (5 atoms): 16 s (2,025 k-points) and 29 s (4,500 k-points) on 4 vCPUs (AMD EPYC).", "Our DFT code, r²SCAN single point (5 atoms, 972 k-points): 13 s on 4 vCPUs (AMD EPYC).", "Together these used 3.9 vCPU-minutes."]}}